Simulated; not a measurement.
{"formula": "ZrSnS4", "space_group": "C2/m", "property": "effective masses", "method": {"name": "r²SCAN+rVV10 without spin–orbit coupling or phonons, as the bare bands' conductivity masses, averaged over each edge's carriers at 300 K", "program": "The DFT code and BoltzTraP2 26.3.1"}, "notes": ["The layers lie in the bc plane.", "A carrier's mass is the harmonic mean over directions.", "The distance to the next band is the least at one k-point, among the states within 0.1 eV of the edge.", "Coordinates of k are in the reciprocal axes of the conventional cell."], "caution": "Some of these results are doubtful; see the notes after them.", "structure": {"cell": {"a": 13.367, "b": 3.657, "c": 6.417, "beta": 117.48}, "sites": [["Zr", "2a", 0, 0, 0], ["Sn", "2d", 0, 0.5, 0.5], ["S", "4i", 0.123, 0, 0.4576], ["S", "4i", 0.3773, 0, 0.0445]], "relaxed_in": "r²SCAN+rVV10", "starting_structure": "a calculated one from the Alexandria database"}, "values": {"electron_mass_mₑ": 0.48, "electron_masses_by_direction_mₑ": {"along c": 0.26, "along b": 0.49, "normal to the bc plane": 2.6}, "electron_mass_within_layers_mₑ": 0.34, "electron_density_of_states_mass_mₑ": 1.0, "effective_density_of_conduction_states_at_300_K_per_cm3": 2.5e+19, "conduction_bottom_at": "near k = (1, 0.47, −0.5)", "distance_to_the_next_conduction_band_eV": 1.7, "hole_mass_mₑ": 0.87, "hole_masses_by_direction_mₑ": {"at 11° from the normal to the bc plane": 0.35, "along b": 2.5, "at 11° from c": 4.6}, "hole_mass_within_layers_mₑ": 2.8, "hole_density_of_states_mass_mₑ": 2.5, "effective_density_of_valence_states_at_300_K_per_cm3": 9.9e+19, "valence_top_at": "Γ", "distance_to_the_next_valence_band_eV": 0.12}, "ground_state": {"method": "r²SCAN+rVV10", "program": "dft", "energy_above_hull_meV_per_atom": 67, "magnetic_order": "none"}, "notes_on_the_results": {"notes": ["The gap of these bands, 0.33 eV, is well under HSE06's with spin–orbit coupling, 0.84, so a light band's mass is probably too light.", "The remaining notes are on the crystal's structure and ground state.", "In r²SCAN+rVV10, a gap as narrow as this crystal's is often half the real one, or less."], "on_the_method": {"known_error": "These bands' gap is far from HSE06's, which our tests don't cover, and a light band's mass can then be off by a factor of two or more."}}, "run_times": {"this_property": ["r²SCAN+rVV10 single point with band energies, 2 runs (6 atoms, 200 k-points): 9 s (bands at 1 k-point) and 13 s (bands at 112 k-points) on 4 vCPUs (AMD EPYC).", "r²SCAN+rVV10 single point with band energies, 4 runs (6 atoms, 200 k-points): from 8 s (bands at 285 k-points) to 10 s (bands at 320 k-points) on 16 vCPUs, summing to 37 s.", "BoltzTraP2, band interpolation and Boltzmann transport (6 atoms, 4 bands, 605 irreducible k-points): 11 s on 4 vCPUs (AMD EPYC).", "Together these used 12 vCPU-minutes."]}}